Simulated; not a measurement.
{"formula": "Lu3RuO7", "space_group": "Amm2", "property": "refractive index and optical absorption", "method": {"name": "r²SCAN by independent particles, moved to HSE06's gap, without excitons, local fields, phonons or spin–orbit coupling", "program": "dft", "known_error": "We have no test on magnets, and in our tests on 54 other crystals with direct gaps over 1.2 eV, it missed the refractive index measured below the gap by 3% on average."}, "notes": ["r²SCAN puts lutetium's filled 4f level too high, so it may form the valence top here or mix into it, where a real crystal's doesn't.", "The onsets share the error of HSE06's gap. In our one test on a magnet of a 4d or 5d metal HSE06's gap was about 2 eV wider than the measured one, and in 44 magnetic insulators of 3d metals it missed by 0.7 eV on average.", "The remaining notes are on the crystal's structure and ground state.", "r²SCAN can choose the wrong magnetic order, or give one to a crystal that really has none."], "caution": "Some of these results are doubtful; see the notes after them.", "structure": {"cell": {"a": 7.199, "b": 10.224, "c": 7.316}, "sites": [["Lu", "4c", 0.2469, 0, 0], ["Lu", "4d", 0, 0.2225, 0.3291], ["Lu", "4e", 0.5, 0.2314, 0.752], ["Ru", "4c", 0.2514, 0, 0.5438], ["O", "2a", 0, 0, 0.4568], ["O", "2b", 0.5, 0, 0.6416], ["O", "4d", 0, 0.1356, 0.0605], ["O", "4e", 0.5, 0.1334, 0.0199], ["O", "8f", 0.2132, 0.1288, 0.7417], ["O", "8f", 0.2904, 0.1333, 0.3675]], "relaxed_in": "r²SCAN", "starting_structure": "a guess, made by putting other elements into another crystal's structure, and relaxing or resizing it with learned potentials"}, "values": {"refractive_index_at_long_wavelengths": 2.33, "electronic_permittivity": 5.43, "refractive_index_at_589_nm": 2.52, "refractive_index_at_589_nm_by_polarisation": {"along a": 2.5, "along b": 2.52, "along c": 2.53}, "birefringence_at_long_wavelengths": 0.031, "birefringence_at_589_nm": 0.034, "abbe_number": null, "onset_of_direct_absorption_at_1_per_μm_eV": 2.5, "onset_above_band_gap_eV": 0.06, "onset_of_direct_absorption_at_10_per_μm_eV": 2.94, "direct_absorption_at_589_nm_per_μm": 0, "efficiency_of_an_ideal_solar_cell_0.5_μm_thick_by_direct_absorption_percent": 12.5}, "ground_state": {"method": "r²SCAN", "program": "dft", "energy_above_hull_meV_per_atom": 0, "magnetic_order": "antiferromagnetic"}, "notes_on_the_results": {"notes": ["Every transition is moved up by 1.25 eV, which makes the least direct gap 2.44 eV, as in HSE06. That is also its band gap.", "The transition across r²SCAN's least direct gap is forbidden or nearly so: its Kane energy 2|p|²/m is under 0.01 eV. No transition at that point up to 3.0 eV higher has a mean Kane energy of 1 eV.", "The polarisations' onsets lie close together: their spread, from where one reaches 1 per μm to where all do, is 0.02 eV.", "Up to 9 eV, the mean ε₂, smoothed, has peaks of 4.2 at 3.6 eV and 4.0 at 7.0 eV.", "The mean index rises by 0.3481 from 656 to 486 nm, for an Abbe number of 4.4, which doesn't count, since the crystal absorbs at or near those wavelengths.", "Sunlight (AM1.5G) offers 7.0 mA/cm² above the band gap of 2.44 eV, of which a film 500 nm thick on a mirror, with no reflection at its front, absorbs 6.3. With only the radiative loss of a perfect absorber with that gap, a film's efficiency would be 12.5%. That is as uncertain as the absorption near the edge.", "The shift exceeds the gap that it corrects, so the strength of the absorption near the edge is uncertain. Where that absorption is strong, the index is uncertain too, even at long wavelengths. In a magnet one shift for all transitions is crude, and those within an ion's own shell, which colour many such crystals, are missing.", "The order of its spins splits polarisations that the given structure makes alike, so the spread of the onsets is unsure, and the birefringence may owe something to that order.", "The remaining notes are on the crystal's structure and ground state.", "The crystal's relaxation began in space group Cmcm with 22 atoms in the primitive cell, and didn't keep that symmetry.", "Without a U, the gap in r²SCAN of a compound with moments on an open d shell can be several times too narrow.", "The ground state leaves out spin–orbit coupling, which is strong on Ru, and can change or remove the moments, and with them the order and any gap."]}, "run_times": {"this_property": ["HSE06 single point with band energies (44 atoms, 18 k-points, bands at 4 k-points, spin-polarised): 4.0 min on 32 vCPUs (AMD EPYC).", "r²SCAN single point with independent-particle optics, 2 runs (44 atoms, 108 k-points, spin-polarised): 4.3 min (1 k-point for the optics, 135 empty bands) and 2.5 h (201 empty bands) on 16 vCPUs (AMD EPYC).", "Together these used 44 vCPU-hours."]}}